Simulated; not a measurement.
{"formula": "TlInTe2", "space_group": "I4/mcm", "property": "an insulator's quasiparticle gap, as photoemission measures it", "method": {"name": "a repeat of G₀W₀, starting from the crystal as relaxed in r²SCAN+rVV10", "program": "VASP 6.6.1", "settings": {"start": "r²SCAN"}, "as_run": ["G₀W₀ was repeated only on a coarser k-mesh and with the smaller bases, with no estimate of the repeat's own error. The corrections for finer meshes and for the largest basis are our DFT code's in both results, and are unchecked."], "by_quantity": ["band gap, least direct gap: G₀W₀ from r²SCAN"], "the_first_calculation_in_general": "One step of many-body perturbation theory corrects a starting functional's band edges for screened exchange and correlation. Excitons, phonons and spin–orbit coupling, which usually lower absorption edges, are left out. Started from r²SCAN it averaged 0.1 eV above 24 simple solids' measured gaps, and started from HSE06 0.3, scattering by 0.2. From r²SCAN, shallow filled d levels left gaps too narrow, by 1.4 eV in CuCl and 0.5 in ZnO, probably partly because our basis is incomplete. Our DFT code calculates the quasiparticle levels. Our own scripts extrapolate them in plane waves and k-points, interpolate the corrections onto the crystal's denser bands, and for heavy atoms may estimate spin–orbit coupling from its effect in r²SCAN."}, "caution": "Some of these results are doubtful; see the notes after them.", "values": {"band_gap_by_G₀W₀_from_r²SCAN_in_eV": 1.21, "least_direct_gap_by_G₀W₀_from_r²SCAN_in_eV": 1.41, "excess_of_the_least_direct_gap_over_the_band_gap_by_G₀W₀_from_r²SCAN_in_eV": 0.2}, "structure": {"cell": {"a": 8.525, "c": 7.22}, "sites": [["Tl", "4a", 0, 0, 0.25], ["In", "4b", 0, 0.5, 0.25], ["Te", "8h", 0.1803, 0.6803, 0]], "relaxed_in": "r²SCAN+rVV10", "starting_structure": "a measured one from the Crystallography Open Database"}, "notes_on_the_results": {"notes": ["VASP repeated G₀W₀ from r²SCAN on the ground state's structure, with its own PAW files, on 4 k-points. A band edge lies off that mesh, so the two codes are taken to differ there as they do on it. VASP also repeated the runs that extrapolate the basis, up to a cutoff of 165 eV in the screening, on a coarse mesh. The corrections for finer meshes and higher cutoffs are our DFT code's.", "Band gap by G₀W₀: 1.21 eV with VASP's runs in place of those of our DFT code, against 1.19 from our DFT code alone. The least direct gap is 1.41 eV, against 1.40.", "G₀W₀ was repeated only on a coarser k-mesh and with the smaller bases, with no estimate of the repeat's own error. The corrections for finer meshes and for the largest basis are our DFT code's in both results, and are unchecked."]}, "run_times": {"this_calculation": ["VASP, G₀W₀@r²SCAN quasiparticle energies with their ground state, 3 runs (8 atoms, 4 k-points): from 11 min (688 bands, 100 eV screening cutoff) to 19 min (1,360 bands, 165 eV screening cutoff) on 16 vCPUs, summing to 42 min."]}}